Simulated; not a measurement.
{"formula": "CaTi4S8", "space_group": "C2/m", "property": "band gap", "method": {"name": "HSE06, without phonons or spin–orbit coupling", "program": "dft", "known_error": "In our tests HSE06 and r²SCAN disagreed on which magnets are half-metals, as on Co₂MnSi and Co₂FeSi, and we have no test of one spin's gap against measurement."}, "notes": ["HSE06 exaggerates a metal's splitting of the spins, and can make a half-metal of one that really has no such gap, or no moments.", "The calculation keeps the crystal's symmetry, so it could miss a gap that needs orbitals or charges to order, or atoms to pair."], "caution": "Some of these results are doubtful; see the notes after them.", "values": {"band_gap_eV": 0.0, "gap_of_one_spin_eV": 1.21, "sizes_of_the_largest_moments_within_atomic_spheres_μB": {"Ti": 0.58}}, "structure": {"cell": {"a": 11.896, "b": 6.867, "c": 9.013, "beta": 130.55}, "sites": [["Ca", "2a", 0, 0, 0], ["Ti", "4h", 0, 0.2576, 0.5], ["Ti", "4i", 0.2571, 0, 0.509], ["S", "4i", 0.0162, 0, 0.7026], ["S", "4i", 0.4785, 0, 0.2885], ["S", "8j", 0.2302, 0.2487, 0.2898]], "relaxed_in": "r²SCAN", "starting_structure": "a calculated one from the Alexandria database"}, "ground_state": {"method": "r²SCAN", "program": "dft", "energy_above_hull_meV_per_atom": 6, "band_gap_eV": 0.0, "magnetic_order": "ferrimagnetic", "kind_of_order_is_decided_in_this_method": false}, "notes_on_the_results": {"notes": ["The bands touch, cross or nearly do, so any gap is under 0.05 eV.", "The band edges aren't followed once the gap has closed, so how far the bands overlap or have crossed is unknown.", "It is a half-metal in HSE06: the minority spin has a gap of 1.21 eV, with the Fermi level about 1.0 eV above the gap's lower edge.", "In r²SCAN it isn't a half-metal.", "HSE06's run for the gap ends with other moments than the ground state's: the net moment per formula unit goes from 0.08 to 2.00 μB and the moment on one Ti goes from 0.07 to 0.58 μB.", "The remaining notes are on the crystal's structure and ground state.", "The crystal lies 6 meV per atom above another structure of this formula, one from the Materials Project in space group R-3m.", "The magnetic order is undecided, since the lowest states are too close to rank with confidence. DFT often gives a metal weak moments that the real one lacks, so this one's may not be real."]}, "run_times": {"this_property": ["HSE06 single point with band energies, 2 runs (13 atoms, 60 k-points, bands at 9 k-points, spin-polarised): 81 s to 1.7 min each on 16 vCPUs (AMD EPYC).", "PBEsol+U single point, 2 runs (13 atoms, 16 k-points, spin-polarised): 10 s each on 4 vCPUs (AMD EPYC).", "PBEsol+U search for the lowest filling of the orbitals (13 atoms, 16 k-points, spin-polarised, light settings): 70 s on 4 vCPUs (AMD EPYC).", "Together these used 55 vCPU-minutes."]}}